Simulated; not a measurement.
{"formula": "BaAg2Zn4", "space_group": "I4/mmm", "property": "plasma frequency and Fermi velocity", "method": {"name": "r²SCAN", "program": "The DFT code and BoltzTraP2 26.3.1", "known_error": "In our tests on 28 metals, its plasma frequencies missed the measured ones by 13% in the median and were mostly too high, most of all in the magnets Fe and FeSn, at 1.7 and 2.6 times the measured."}, "notes": ["BoltzTraP2 interpolated the bands from 405 irreducible k-points. The sums over the Fermi surface are at 300 K, without spin–orbit coupling. The plasma frequency is Drude's, unscreened. All electrons are taken to have one mean free path λ, which isn't calculated. Correlations that make electrons heavier are left out."], "values": {"plasma_frequency_eV": 4.68, "rms_fermi_velocity_1e5_m_per_s": 7.57, "resistivity_times_mean_free_path_1e-16_ohm_m2": 17.7, "lowest_plasma_frequency_eV": 4.58, "highest_plasma_frequency_eV": 4.88, "resistivity_times_mean_free_path_along_best_axis_1e-16_ohm_m2": 15.9, "resistivity_times_mean_free_path_along_worst_axis_1e-16_ohm_m2": 18.8}, "structure": {"cell": {"a": 6.986, "c": 5.547}, "sites": [["Ba", "2a", 0, 0, 0], ["Ag", "4d", 0, 0.5, 0.25], ["Zn", "8h", 0.3152, 0.3152, 0]], "relaxed_in": "r²SCAN", "starting_structure": "a calculated one from the Alexandria database"}, "ground_state": {"method": "r²SCAN", "program": "dft", "energy_above_hull_meV_per_atom": 108, "magnetic_order": "none"}, "notes_on_the_results": {"notes": ["The plasma frequency is 4.58 eV in the ab plane and 4.88 along c, with a root mean square of 4.68. On their own k-mesh, these sums have 0.28 states per eV and atom at the Fermi level.", "The resistivity times λ is 18.8 × 10⁻¹⁶ Ω m² in the ab plane and 15.9 along c, with a harmonic mean of 17.7."]}, "run_times": {"this_property": ["r²SCAN single point with band energies, 2 runs (7 atoms, 7×7×7 k-mesh): 20 s (bands at 75 k-points) and 25 s (bands at 150 k-points) on 4 vCPUs (Intel Xeon).", "r²SCAN single point with band energies, 3 runs (7 atoms, 7×7×7 k-mesh): from 13 s (bands at 405 k-points) to 25 s (bands at 320 k-points) on 16 vCPUs (Intel Xeon), summing to 54 s.", "BoltzTraP2, band interpolation and Boltzmann transport, 3 runs (7 atoms, 4 bands): from 10 s (405 irreducible k-points) to 15 s (150 irreducible k-points) on 4 vCPUs, summing to 36 s.", "Together these used 20 vCPU-minutes."]}}